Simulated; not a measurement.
{"formula": "ScTiRu2", "space_group": "P4/mmm", "property": "orbital make-up of the electronic states", "method": {"name": "r²SCAN, with Löwdin's projections of the states", "program": "our DFT code", "known_error": "In our tests on 61 crystals, our DFT code and VASP agreed within 0.05 eV on a centre and 1 point on a share nine times in ten, but another choice of orbitals often changes a share by 10 to 60% of itself, and typically moves a centre by 0.1 eV, or by 0.3 for an early metal's d and 0.7 for a metal's p."}, "notes": ["Our DFT code projects the states on free atoms' orbitals, made orthogonal by Löwdin's method, and our own script averages over energy, so counts and shares are approximate.", "A shell's centre is the mean energy of the middle 80% of its filled states, over all its element's atoms, and its marks are the means around their 10% and 90% points. Its count includes its share of the bonds, so a formally empty shell has one too.", "Energies are from the Fermi level, and states are counted down to −12 eV, or −17 for Sc 3d and Ti 3d. A shell may have gaps between its marks, so its centre is a mean and needn't be a level. Weight in a distant band can pull a mark far out, and the centre too.", "Densities of states are of both spins, and are converged to about 5%, except beside narrow peaks and in dips. Those at the Fermi level are averaged over about 0.1 eV, so beside a steep edge they take in its tail.", "The rest of the states lies in shells that aren't named, such as most elements' outer s, or in no orbital, as between the atoms. Most metals' empty p shells aren't projected on, so their neighbours' counts and shares take in part of that weight.", "The d shell of Sc is wide enough to take in part of the neighbours' states, so its weight in the filled states and at the Fermi level can be too high."], "values": {"filled_shells": {"Sc 3d": {"electrons_per_atom": 1.8, "centre_eV": -1.9, "lower_mark_eV": -3.6, "upper_mark_eV": -0.4}, "Ti 3d": {"electrons_per_atom": 2.7, "centre_eV": -2.15, "lower_mark_eV": -3.7, "upper_mark_eV": -0.5}, "Ru 4d": {"electrons_per_atom": 7.5, "centre_eV": -2.1, "lower_mark_eV": -3.6, "upper_mark_eV": -0.7}}, "states_at_the_fermi_level_per_eV_per_atom": 0.43, "mean_states_per_eV_per_atom_in_ranges_from_the_fermi_level": {"−1.5 to 0 eV": 1.25, "−0.3 to 0 eV": 0.64, "0 to 0.3 eV": 0.33, "0 to 1.5 eV": 0.28}, "shares_at_the_fermi_level_percent": {"Ru 4d": 31, "Ti 3d": 22, "Sc 3d": 18, "the rest": 29}, "states_at_the_fermi_level_per_eV_per_atom_of_its_element": {"Sc 3d": 0.3, "Ti 3d": 0.39, "Ru 4d": 0.27}}, "structure": {"cell": {"a": 3.116, "c": 6.31}, "sites": [["Sc", "1a", 0, 0, 0], ["Ti", "1b", 0, 0, 0.5], ["Ru", "2h", 0.5, 0.5, 0.2655]], "relaxed_in": "r²SCAN", "starting_structure": "a calculated one from the Open Quantum Materials Database"}, "ground_state": {"method": "r²SCAN", "program": "our DFT code", "energy_above_hull_meV_per_atom": 0, "magnetic_order": "none"}, "notes_on_the_results": {"notes": ["Within 1.5 eV of the Fermi level the density of states, per eV and atom and averaged over about 0.1 eV, is highest (1.77) at −1.10 eV. Within 1.5 eV of the Fermi level it is lowest (0.15) at +1.00 eV."]}, "run_times": {"this_property": ["Our DFT code, r²SCAN single point with density of states (4 atoms, 726 k-points, 4,851-point k-mesh for the density of states): 19 s on 4 vCPUs (AMD EPYC)."]}}